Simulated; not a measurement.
{"formula": "YMg", "space_group": "Pm-3m", "property": "the elastic constants, and the bulk, shear and Young's moduli", "method": {"name": "small strains, starting from the crystal as relaxed in RPBE", "program": "our DFT code", "run_in": "RPBE", "as_run": ["Our DFT code strained the relaxed crystal, in RPBE."], "in_general": "The cell is strained slightly along each independent direction, its atoms are relaxed, and the elastic constants are read from the stresses, in the ground state's own method and magnetic order. The moduli are Hill's means for a dense polycrystal at 0 K. They say how a perfect crystal gives at first, and nothing of when it yields or breaks. Our DFT code, VASP or ABINIT gives the forces and stresses, and our own scripts fit the constants to them. Outside our DFT code they also relax the atoms, and they correct VASP's stress for its cutoff."}, "notes": ["Our DFT code strained the relaxed crystal, in RPBE."], "caution": "Some of these results are doubtful; see the notes after them.", "structure": {"cell": {"a": 3.848}, "sites": [["Y", "1a", 0, 0, 0], ["Mg", "1b", 0.5, 0.5, 0.5]], "relaxed_in": "RPBE", "starting_structure": "a measured one from the Crystallography Open Database"}, "values": {"bulk_modulus_in_GPa": 40, "shear_modulus_in_GPa": 21, "Young's_modulus_in_GPa": 54}, "notes_on_the_results": {"notes": ["Elastic constants in GPa (atoms relaxed under strains of about 2%): C₁₁ = 51.7, C₁₂ = 34.2, C₄₄ = 37.6.", "A polycrystal, by Hill's mean: bulk modulus 40.0 GPa, shear modulus 21.2 GPa, Young's modulus 54.0 GPa, Poisson's ratio 0.28. The crystal is so anisotropic that the mean is only a rough guide, since Reuss's and Voigt's bounds put the shear modulus between 16.3 and 26.1 GPa."]}, "run_times": {"this_calculation": ["Our DFT code, RPBE relaxation in a fixed cell for the elastic constants, 2 runs (2 atoms, 21×21×21 k-mesh, 1 step): 3 to 5 s each on 16 vCPUs."]}}